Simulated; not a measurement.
{"formula": "Li2CdGeS4", "space_group": "Pmn2_1", "property": "the gap's shift by zero-point motion and by warming, and its slope", "method": {"name": "the gap with temperature, starting from the crystal as relaxed in r²SCAN", "program": "VASP 6.6.1; our DFT code; the learned potential PET-OMAD; the learned potential PET-MAD", "settings": {"functional": "r2SCAN"}, "run_in": "r²SCAN", "by_quantity": ["band gap: r²SCAN's gap plus its shift to 300 K, by r²SCAN's harmonic phonons, and in part a learned potential's expansion of a structure that it relaxed and DFT didn't", "slope of the gap with temperature, zero-point shift of the gap: r²SCAN's harmonic phonons, and in part a learned potential's expansion of a structure that it relaxed and DFT didn't"], "in_general": "Second-order perturbation theory (Allen, Heine and Cardona, non-adiabatic) shifts the ground state's band edges by PBEsol's or r²SCAN's harmonic phonons, corrected for long polar waves. Thermal expansion comes from a learned potential, which relaxes the crystal itself, and its effect from the ground state's method. Anharmonicity, spin–orbit coupling and excitons are omitted. PBE's zero-point shifts mostly lie within 25% of measured ones (Miglio and others, 2020), and slopes are usually too gentle. A run that names no functional takes r²SCAN where the tool allows that for the crystal, and otherwise PBEsol. In our tests on 15 crystals, r²SCAN's zero-point shifts were 40% over measured ones at the median. PBEsol's shifts are ABINIT's or Quantum ESPRESSO 7.5's, with our own pseudopotentials. r²SCAN's are VASP's, from displaced supercells. Our scripts join the sums and work out α, the expansion, supercells' force constants and, outside ABINIT, the longest waves."}, "values": {"zero-point_shift_of_the_gap_with_r²SCAN's_phonons_in_meV": -221, "shift_of_the_gap_at_300_K_from_the_static_crystal's_with_r²SCAN's_phonons_in_meV": -395, "change_of_the_gap_with_temperature_near_300_K_with_r²SCAN's_phonons_in_meV/K": -0.907, "change_of_the_gap_with_temperature_near_300_K_at_a_fixed_lattice_with_r²SCAN's_phonons_in_meV/K": -0.839, "zero-point_shift_of_the_gap_at_a_fixed_lattice_with_r²SCAN's_phonons_in_meV": -195, "shift_of_the_gap_at_300_K_at_a_fixed_lattice_with_r²SCAN's_phonons_in_meV": -363, "band_gap_at_300_K_with_r²SCAN's_phonons_in_eV": 2.44, "Fröhlich_coupling_α_of_the_more_strongly_coupled_carrier_with_r²SCAN's_phonons": 2.0}, "structure": {"cell": {"a": 7.775, "b": 6.856, "c": 6.403}, "sites": [["Li", "4b", 0.2462, 0.1703, 0], ["Cd", "2a", 0, 0.3513, 0.4987], ["Ge", "2a", 0, 0.6738, 1.001], ["S", "2a", 0, 0.365, 0.8981], ["S", "2a", 0, 0.6926, 0.3473], ["S", "4b", 0.2289, 0.8319, 0.8797]], "relaxed_in": "r²SCAN", "starting_structure": "a measured one from the Crystallography Open Database"}, "notes_on_the_results": {"notes": ["The gap with temperature, by the non-adiabatic theory of Allen, Heine and Cardona in VASP, with r²SCAN's electrons and harmonic phonons in the ground state's own cell. Between the ground state's band edges this calculation has a gap of 2.83 eV.", "At a fixed lattice, zero-point motion moves the valence edge (at Γ) by +111 meV and the conduction edge (at Γ) by −84, and so the gap by −195. At 300 K these are +205, −158 and −363 meV.", "For comparison, the long-range field of polar phonons alone would bind a hole by 80 meV (α = 2, with ⟨√m⟩² = 1.5 electron masses), and an electron by 35 meV (α = 0.9, with ⟨√m⟩² = 0.3 electron masses). That is Fröhlich's αħω, with ε∞ = 4.5, ε₀ = 7.5 and a mean polar phonon of 39 meV. The Born charges and ε∞ are by perturbation theory in our DFT code, with r²SCAN.", "The phonons' mean energy is 30 meV. The atoms' root mean square displacements along one axis at 0 and 300 K are, in pm: Li 9.2 and 14.4; S 5.5 and 11.4; Ge 4.2 and 9.9; Cd 4.7 and 13.0.", "The thermal expansion is by the quasi-harmonic approximation to first order, in the learned potential PET-OMAD, on a structure that the potential relaxed and DFT didn't. Put on the ground state's own cell, it changes the volume by +1.07% at 0 K and +1.48% at 300 K, by which temperature it has changed a by −0.07%, b by +0.89% and c by +0.66%. In r²SCAN that moves the gap by −26 and −33 meV, with a slope of −0.068 meV/K near 300 K. A second learned potential, PET-MAD, gives its own expansion, likewise of a structure that it relaxed, by which the gap in r²SCAN moves by −30 and −47 meV, with a slope of −0.110 meV/K. Such potentials' expansions are typically 10 to 20% off measurement, and they often err on which axis expands more.", "In all, the gap lies −221 meV from the static crystal's at 0 K, and −395 meV at 300 K. Near 300 K it changes by −0.907 meV/K: −0.839 by vibrations and −0.068 by expansion. With r²SCAN's static gap of 2.83 eV, that leaves 2.44 eV at 300 K.", "The phonons were calculated in one supercell, of 64 atoms and with one wave vector for its electrons, and interpolated to a mesh of 10×12×12, with a correction for longer polar waves. Halving that mesh moves the shifts at 0 and 300 K by 19 and 0 meV, and the slope by 0.10 meV/K. Another valley lies close to the valence edge, and may shift differently. The sum's broadening, of 20 meV, makes the polar phonons' part of the slope a tenth or two too steep. The interpolation has the atoms' dipoles but not their quadrupoles, which overstates the piezoelectric coupling to sound, and can steepen the gap's fall by a few hundredths of a meV/K."], "on_the_method": {"caveats": ["A second learned potential, PET-MAD, gives its own expansion, likewise of a structure that it relaxed, by which the gap in r²SCAN moves by −30 and −47 meV, with a slope of −0.110 meV/K. Such potentials' expansions are typically 10 to 20% off measurement, and they often err on which axis expands more."]}}, "run_times": {"this_calculation": ["Our DFT code, r²SCAN single point, 8 runs (16 atoms): from 20 s (48 k-points) to 44 s (120 k-points) on 4 vCPUs (Intel Xeon), summing to 5.2 min.", "Our DFT code, r²SCAN DFPT permittivity and Born charges with their ground state (16 atoms, 48 k-points, further k-points of its own for the field's response): 57 s on 16 vCPUs (Intel Xeon).", "The learned potential PET-OMAD, relaxation, and quasi-harmonic phonons in supercells (16-atom unit cell): 2.5 min on 4 vCPUs (AMD EPYC).", "Our DFT code, r²SCAN single point with band energies, 7 runs (16 atoms, 36 k-points, bands at 46 k-points): 7 to 14 s each on 16 vCPUs, summing to 59 s.", "Our DFT code, r²SCAN single point with band energies, 3 runs (16 atoms, 36 k-points, bands at 4 k-points): 11 to 18 s each on 4 vCPUs, summing to 44 s.", "The learned potential PET-MAD, relaxation, and quasi-harmonic phonons in supercells (16-atom unit cell): 3.5 min on 4 vCPUs (AMD EPYC)."]}}